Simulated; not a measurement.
{"formula": "FeCo2AuN", "space_group": "P4/mmm", "property": "relaxed structure and formation energy", "method": {"name": "r²SCAN", "program": "dft", "known_error": "On magnetic metals in our tests, it missed measured formation enthalpies by 0.08 eV per atom and volumes by 2% on average. Its competing phases and elements may have used any of our builds. Put on one zero, their energies agreed within 0.13 meV per atom in nine of ten, but about one magnetic run in fifty ended in another state."}, "notes": ["A learned potential took the relaxation's first steps, and DFT finished it. No distortion of lower symmetry was looked for, except any that an order of spins or orbitals brings, so the crystal may be unstable against one.", "The values with spin–orbit coupling rest on a further run, with no atom moved and the spins started along c. All the others leave it out.", "The hull is built from a list of measured and predicted phases of these elements, in the same method. Most of those were relaxed by a learned potential and then loosely by DFT, which in a few left the potential's cell as it was.", "In our tests the cohesive energies of 22 transition metals missed by 0.4 eV per atom on average, and a compound carries its elements' errors in proportion.", "The states at the Fermi level are averaged over about 0.1 eV.", "Our list of phases has no other structure of this formula, so none was compared.", "r²SCAN can give a metal moments that are too large, or that the real one lacks, and can choose the wrong order.", "r²SCAN puts the magnetic metals Cr, Fe and Co too low in energy beside many of their compounds, so this crystal's energy above the hull may be too high."], "structure": {"cell": {"a": 3.811, "c": 3.91}, "sites": [["Fe", "1a", 0, 0, 0], ["Co", "2e", 0, 0.5, 0.5], ["Au", "1c", 0.5, 0.5, 0], ["N", "1b", 0, 0, 0.5]], "relaxed_in": "r²SCAN", "before_relaxation": {"source": "a calculated one from the Alexandria database", "space_group": "P4/mmm", "cell": {"a": 3.846, "c": 3.879}, "sites": [["Fe", "1a", 0, 0, 0], ["Co", "2e", 0, 0.5, 0.5], ["Au", "1c", 0.5, 0.5, 0], ["N", "1b", 0, 0, 0.5]]}}, "values": {"formation_energy_eV_per_atom": -0.029, "energy_above_hull_meV_per_atom": 62, "cohesive_energy_eV_per_atom": 4.49, "band_gap_eV": 0.0, "states_at_fermi_level_per_eV_per_atom": 0.56, "unenhanced_sommerfeld_coefficient_mJ_per_K2_per_mol_of_atoms": 1.31, "density_g_per_cm3": 11.25, "volume_Å3_per_atom": 11.36, "magnetic_order": "ferromagnetic", "kind_of_order_is_decided_in_this_method": true, "net_moment_μB_per_formula_unit": 6.08, "formation_energy_with_spin_orbit_eV_per_atom": -0.038, "band_gap_with_spin_orbit_eV": 0.0, "states_at_fermi_level_with_spin_orbit_per_eV_per_atom": 0.54, "dimensions_of_bonding": 3, "is_polar": false, "nearest_neighbours_Å": {"Co–N": 1.91, "Fe–N": 1.96, "Fe–Au": 2.69}, "neighbours": {"Fe": "2 N at 1.96 Å (180° apart), 4 Au at 2.69 Å and 8 Co at 2.73 Å", "Co": "2 N at 1.91 Å (180° apart), 4 Co at 2.69 Å, 4 Fe at 2.73 Å and 4 Au at 2.73 Å", "Au": "4 Fe at 2.69 Å and 8 Co at 2.73 Å [cuboctahedron]", "N": "4 Co at 1.91 Å and 2 Fe at 1.96 Å [NCo₄Fe₂ octahedron]"}, "shortest_distances_of_other_pairs_Å": {"Fe–Fe": 3.81, "Au–Au": 3.81}, "lowest_mixture_of_other_formulas": [{"formula": "Fe3Co4", "space_group": "I4/mmm", "share_of_atoms": 0.467, "formation_energy_eV_per_atom": -0.189, "structure_is_from": "Alexandria"}, {"formula": "N2", "space_group": "Pa-3", "share_of_atoms": 0.2, "formation_energy_eV_per_atom": -0.016, "structure_is_from": "the Materials Project"}, {"formula": "Au", "share_of_atoms": 0.2}, {"formula": "Co", "share_of_atoms": 0.133}], "energy_above_that_mixture_meV_per_atom": 62}, "notes_on_the_results": {"notes": ["The formation energy is relative to ferromagnetic bcc Fe, ferromagnetic fcc Co (lower in r²SCAN than its usual form), fcc Au and N₂ molecules."]}, "run_times": {"relaxation_and_ground_state": ["The learned potential PET-OMat, first guess at the structure, which DFT may not use (5 atoms): 10 s on 4 vCPUs (Intel Xeon).", "r²SCAN single point, 15 runs: from 6 s (5 atoms, 150 k-points, spin-polarised) to 34 s (10 atoms, 384 k-points, spin-polarised, light settings) on 4 vCPUs (AMD EPYC), summing to 4.4 min.", "r²SCAN single point, 3 runs (spin-polarised): from 12 s (10 atoms, 400 k-points, light settings) to 26 s (20 atoms, 256 k-points, light settings) on 16 vCPUs (AMD EPYC), summing to 57 s.", "r²SCAN relaxation (5 atoms, 686 k-points, spin-polarised, 5 steps): 21 s on 4 vCPUs (AMD EPYC).", "r²SCAN relaxation, 3 runs (10 atoms, spin-polarised): from 17 s (384 k-points, 7 steps) to 23 s (320 k-points, 8 steps) on 16 vCPUs (AMD EPYC), summing to 62 s.", "r²SCAN single point with band energies (5 atoms, 1,458 k-points, bands at 322 k-points, spin-polarised): 12 s on 16 vCPUs (AMD EPYC).", "r²SCAN single point with density of states (5 atoms, 384 k-points, 3,072-point k-mesh for the density of states, spin-polarised): 20 s on 4 vCPUs (AMD EPYC).", "r²SCAN+SOC single point with density of states (5 atoms, 384 k-points, 3,072-point k-mesh for the density of states): 20 s on 16 vCPUs (AMD EPYC).", "Together these used 61 vCPU-minutes."]}}